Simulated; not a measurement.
{"formula": "SrAuScSe3", "space_group": "C2/m", "property": "Mössbauer parameters", "of": {"nucleus": "197Au"}, "method": {"name": "r²SCAN", "program": "dft", "known_error": "Those of linear gold(I) were 11 to 38% too small, and those of square-planar gold(III) up to 1.9 mm/s off, most of all where the measured one is near zero."}, "notes": ["Spin–orbit coupling is left out, which can move the gradients at and beside Au. In our tests it moved some heavy elements' by next to nothing, and Bi's in Bi₂Se₃ by over half."], "caution": "The crystal's structure or ground state is in some doubt; see the notes after the results.", "structure": {"cell": {"a": 17.964, "b": 3.979, "c": 8.337, "beta": 100.32}, "sites": [["Sr", "4i", 0.1292, 0, 0.5811], ["Au", "4i", 0.4537, 0, 0.7863], ["Sc", "4i", 0.1663, 0, 0.0918], ["Se", "2a", 0, 0, 0], ["Se", "2d", 0, 0.5, 0.5], ["Se", "4i", 0.3116, 0, 0.6741], ["Se", "4i", 0.3232, 0, 0.1256]], "relaxed_in": "r²SCAN", "starting_structure": "a calculated one from the Open Quantum Materials Database"}, "values": {"sites": {"Au": {"isomer_shift_mm_per_s": null, "quadrupole_splitting_mm_per_s": 1.2, "Vzz_1e21_V_per_m2": 11.2, "asymmetry": 0.31, "Vzz_axis": "along b"}}}, "ground_state": {"method": "r²SCAN", "program": "dft", "energy_above_hull_meV_per_atom": 119, "magnetic_order": "none"}, "notes_on_the_results": {"notes": ["The parameters are for atoms at rest. Velocities are for the γ ray of 77.3 keV. The splitting has the sign of eQVzz, for the ground level's tabulated quadrupole moment Q of +547 mb (Stone, IAEA, INDC(NDS)-0833, 2021).", "At Au the isomer shift comes out as −1.21 mm/s.", "By Löwdin's projections in the DFT code, Au's d orbitals hold 9.75 electrons, and dxy + dx²−y² − (dxz + dyz)/2 − dz² is −0.01, with z along the axis of Vzz. These counts move charge from anions to cations, so they compare only between sites with like neighbours, and to about 0.03 electron. A positive imbalance makes Vzz more positive, but uneven p orbitals, which aren't counted, often outweigh it.", "The isomer shift is against a source in Pt, from the density at the nucleus by a straight line that is fitted to the measured shifts of 12 sites. It misses those by nearly a fifth of their range, so the shift isn't given as a value.", "The remaining notes are on the crystal's structure and ground state.", "In r²SCAN, a gap as narrow as this crystal's is often half the real one, or less."]}, "run_times": {"this_property": ["r²SCAN single point with electric field gradients (12 atoms, 756 k-points): 63 s on 16 vCPUs (Intel Xeon).", "r²SCAN single point with electric field gradients on a coarser k-mesh as a check (12 atoms, 360 k-points): 2.2 min on 4 vCPUs (Intel Xeon).", "r²SCAN single point (12 atoms, 360 k-points): 36 s on 16 vCPUs (Intel Xeon).", "Together these used 35 vCPU-minutes."]}}